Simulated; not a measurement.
{"formula": "Mo3Ga", "space_group": "Pm-3n", "property": "plasma frequency and Fermi velocity", "method": {"name": "r²SCAN", "program": "The DFT code and BoltzTraP2 26.3.1", "known_error": "In our tests on 28 metals, its plasma frequencies missed the measured ones by 13% in the median and were mostly too high, most of all in the magnets Fe and FeSn, at 1.7 and 2.6 times the measured."}, "notes": ["BoltzTraP2 interpolated the bands from 408 irreducible k-points. The sums over the Fermi surface are at 300 K, without spin–orbit coupling. The plasma frequency is Drude's, unscreened. All electrons are taken to have one mean free path λ, which isn't calculated. Correlations that make electrons heavier are left out."], "structure": {"cell": {"a": 4.939}, "sites": [["Mo", "6c", 0.25, 0, 0.5], ["Ga", "2a", 0, 0, 0]], "relaxed_in": "r²SCAN", "starting_structure": "a measured one from the Crystallography Open Database"}, "values": {"plasma_frequency_eV": 4.33, "rms_fermi_velocity_1e5_m_per_s": 4.87, "resistivity_times_mean_free_path_1e-16_ohm_m2": 13.3}, "ground_state": {"method": "r²SCAN", "program": "dft", "energy_above_hull_meV_per_atom": 0, "magnetic_order": "none"}, "run_times": {"this_property": ["r²SCAN single point with band energies, 5 runs (8 atoms, 500 k-points): from 5 s (bands at 40 k-points) to 12 s (bands at 168 k-points) on 4 vCPUs (AMD EPYC), summing to 38 s.", "r²SCAN single point with band energies, 4 runs (8 atoms, 500 k-points): from 8 s to 11 s (both of those: bands at 320 k-points) on 16 vCPUs, summing to 38 s.", "BoltzTraP2, band interpolation and Boltzmann transport, 4 runs (8 atoms): from 3 s (5 bands, 84 irreducible k-points) to 7 s (8 bands, 408 irreducible k-points) on 4 vCPUs (AMD EPYC), summing to 20 s.", "Together these used 14 vCPU-minutes."]}}